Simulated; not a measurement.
{"formula": "UPu3P4", "space_group": "Pm-3m", "property": "electric field gradients and quadrupole couplings", "method": {"name": "r²SCAN", "program": "dft", "known_error": "In our tests on 74 crystals, none a known magnet or with a U, 83 quadrupole couplings lay typically 10% from the measured ones, but small ones can be far off, and in four salts with nearly degenerate d orbitals Fe's Mössbauer splittings were mostly 1.6 to 3 times too large."}, "notes": ["The gradients are for atoms at rest. Vzz is the tensor's principal value of largest size. A site's number counts its element's sites in the structure's order.", "Spin–orbit coupling is left out, which can move the gradients at and beside U and Pu. In our tests it moved some heavy elements' by next to nothing, and Bi's in Bi₂Se₃ by over half.", "The remaining notes are on the crystal's structure and ground state.", "A partly filled 5f shell has several states in r²SCAN, and a calculation can end in one that is up to 0.1 eV per atom above the lowest, with another gap and another ranking of the magnetic orders. In our tests, r²SCAN's volumes for metals with moments on uranium, plutonium or americium ran from 6% too small to 15% too large.", "The ground state's moments on uranium and plutonium are the spins alone, without the orbital moments that spin–orbit coupling brings. The real moments on uranium and plutonium, and their order, may be quite different, and in many such metals they vanish.", "r²SCAN can give a metal moments that are too large, or that the real one lacks, and can choose the wrong order."], "caution": "Some of these results are doubtful; see the notes after them.", "structure": {"cell": {"a": 5.724}, "sites": [["U", "1a", 0, 0, 0], ["Pu", "3c", 0, 0.5, 0.5], ["P", "1b", 0.5, 0.5, 0.5], ["P", "3d", 0.5, 0, 0]], "relaxed_in": "r²SCAN", "starting_structure": "a calculated one from the Alexandria database"}, "values": {"sites": {"U": {"Vzz_1e21_V_per_m2": null}, "Pu": {"Vzz_1e21_V_per_m2": null}, "P1": {"Vzz_1e21_V_per_m2": 0.44, "asymmetry": 0.0, "Vzz_axis": "along ⟨111⟩"}, "P2": {"Vzz_1e21_V_per_m2": -0.91, "asymmetry": 0.31}}}, "ground_state": {"method": "r²SCAN", "program": "dft", "energy_above_hull_meV_per_atom": 0, "magnetic_order": "antiferromagnetic"}, "notes_on_the_results": {"notes": ["In 10²¹ V/m², Vzz comes out as −1.83 (asymmetry 0.00) at U and −14.9 (asymmetry 0.92) at Pu. That isn't given as a value, since the f shell may be partly filled, and this calculation can't be relied on for which of its orbitals are filled.", "By Löwdin's projections, P1's p orbital along the axis of Vzz holds 1.22 electrons, and the two across it 1.23 each on average; P2's p orbital along the axis of Vzz holds 1.23 electrons, and the two across it 1.21 each on average. These counts move charge from anions to cations, so they compare only between sites with like neighbours, and to about 0.03 electron. In our tests an imbalance of under 0.2 electron followed the gradient poorly.", "The structure's symmetry would allow no gradient at P1, but the magnetic order, or a distortion too slight to be shown, breaks that symmetry.", "The gradients are those of the magnetic state, whose order, uneven filling of the orbitals or slight distortion can give a site a gradient or an asymmetry that the structure's symmetry forbids. Where it makes a site's atoms differ, the largest is given. Vzz runs from +0.07 to +0.44 at P1 and from −0.91 to −0.55 at P2.", "Where the asymmetry is near 1, Vzz's sign and axis say little.", "The remaining notes are on the crystal's structure and ground state.", "In its magnetic order, a distortion strains the crystal by up to 1.1%, which is averaged out in the structure that is given.", "DFT can miss strong correlation in the 5f bands of uranium and plutonium, so the real states at the Fermi level may be quite different.", "Spin–orbit coupling takes the ground state's density of states at the Fermi level from 0.82 to 1.01 per eV per atom. So large a change may come from a sharp peak, and is then unreliable."]}, "run_times": {"this_property": ["r²SCAN single point with electric field gradients, 2 runs (32 atoms, spin-polarised): 2.5 min (75 k-points) and 4.4 min (200 k-points) on 16 vCPUs (Intel Xeon).", "r²SCAN single point (32 atoms, 108 k-points, spin-polarised): 3.1 min on 16 vCPUs (Intel Xeon).", "Together these used 2.7 vCPU-hours."]}}